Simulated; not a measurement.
{"formula": "Na3TaSeS3", "space_group": "R3m", "property": "spin–orbit splittings at the band edges", "method": {"name": "r²SCAN with spin–orbit coupling", "program": "dft", "known_error": "In our tests on 11 semiconductors with no atom heavier than tellurium, r²SCAN's split-off energies were typically 5% under the measured ones (in Carrier and Wei, arXiv:cond-mat/0403409), while its gaps are usually too narrow, and its spin splittings have had only one test against measurement (Sakano et al., arXiv:1205.3005)."}, "notes": ["The bands, and so the gap, were made self-consistent with spin–orbit coupling, with no atom moved.", "Coordinates of k are in the reciprocal axes of the conventional cell.", "The remaining notes are on the crystal's structure and ground state.", "The gap in r²SCAN+rVV10 is typically 20 to 30% too narrow, by our tests."], "structure": {"cell": {"a": 9.873, "c": 11.624}, "sites": [["Na", "9b", 0.1646, 0.8354, 0], ["Ta", "3a", 0, 0, 0.1682], ["Se", "3a", 0, 0, 0.3759], ["S", "9b", 0.2082, 0.7918, 0.7683]], "relaxed_in": "r²SCAN+rVV10", "starting_structure": "a calculated one from the Open Quantum Materials Database"}, "values": {"r²SCAN_gap_without_the_coupling_eV": 3.43, "r²SCAN_gap_with_the_coupling_eV": 3.35, "valence_top_at": "zone-boundary point k = (0, 1, 0.5)", "conduction_bottom_at": "near k = (0.02, 0.02, 0)", "valence_spin_splitting_meV": 0, "valence_spin_splitting_coefficient_α_eV_Å": "under 0.05", "conduction_spin_splitting_meV": 4, "conduction_spin_splitting_coefficient_α_eV_Å": 0.08}, "ground_state": {"method": "r²SCAN+rVV10", "program": "dft", "energy_above_hull_meV_per_atom": 109, "magnetic_order": "none"}, "notes_on_the_results": {"notes": ["Without the coupling, the valence edge at the zone-boundary point k = (0.5, 0.5, 0) has three levels within 297 meV. With it, the second pair of levels there lies 166 meV lower than the first, and the third 322 meV lower. The closest fit to one threefold level has a split-off energy of 95 meV. That doesn't count as a value, since the fit misses one of the levels by 18 meV.", "Without the coupling, the conduction edge isn't a threefold level that lies clear of the other bands, so it gets no split-off energy.", "Spins at the valence edge: the band's two branches lie within 1 meV of each other. Near the zone-boundary point k = (0, 1, 0.5) they have no splitting that is linear in k, or one with a coefficient under 0.05 eV Å. The fit gives about 0.018, which is too small to be resolved here.", "Spins at the conduction edge: the band's two branches lie 4.1 meV apart. The edge lies 0.026 Å⁻¹ from Γ, where time reversal makes them meet, and under 1 meV lower than the band there. Near Γ they part by 2αk, with a linear coefficient α of 0.08 eV Å across [0 0 1] and next to nothing along it. The two branches carry next to no spin. What they have is about 2% of a full spin, and its share on one axis, 50%, doesn't count."]}, "run_times": {"this_property": ["r²SCAN single point, 2 runs (8 atoms): 9 s (32 k-points) and 16 s (128 k-points) on 4 vCPUs (Intel Xeon).", "r²SCAN single point with band energies, 3 runs (8 atoms, 32 k-points): from 7 s (bands at 19 k-points) to 20 s (bands at 40 k-points) on 4 vCPUs, summing to 44 s.", "r²SCAN+SOC single point with band energies (8 atoms, 32 k-points, with a search for the band edges over many further k-points): 11 s on 16 vCPUs (AMD EPYC).", "Together these used 7.5 vCPU-minutes."]}}